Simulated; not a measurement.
{"formula": "LaPd2Si2", "space_group": "I4/mmm", "property": "Bader charges", "method": {"name": "r²SCAN, with Bader's analysis of the density", "program": "our DFT code", "known_error": "In our tests on over 100 crystals, our DFT code's and VASP's mean charges of an element differed by 0.01 e in the median, and by about 0.3 e at most, in perchlorates, where our DFT code's match a calculation with all the electrons."}, "notes": ["A Bader charge is not an oxidation state: in a salt it's usually smaller, and in an alloy it also counts how the atoms share the space.", "Our own script averages the atoms' charges, and gives any maximum of the density on a bond between two like atoms of a non-metal or metalloid to those atoms.", "Electrons between the atoms, as in an electride, count as an atom's unless the density has a maximum there."], "caution": "The crystal's structure or ground state is in some doubt; see the notes after the results.", "structure": {"cell": {"a": 4.297, "c": 9.902}, "sites": [["La", "2a", 0, 0, 0], ["Pd", "4d", 0, 0.5, 0.25], ["Si", "4e", 0, 0, 0.3785]], "relaxed_in": "r²SCAN", "starting_structure": "a calculated one from the Materials Project"}, "values": {"mean_charges_e": {"La": 1.6, "Pd": -0.75, "Si": -0.05}, "mean_basin_volumes_Å3": {"La": 20.5, "Pd": 19.1, "Si": 16.3}}, "ground_state": {"method": "r²SCAN", "program": "our DFT code", "energy_above_hull_meV_per_atom": 0, "magnetic_order": "none"}, "notes_on_the_results": {"notes": ["The remaining notes are on the crystal's structure and ground state.", "Learned potentials relaxed some other structures of this formula and put them higher, and DFT didn't calculate them, so one may still be lower."]}, "run_times": {"this_property": ["Our DFT code, r²SCAN single point with Bader charges (5 atoms, 972 k-points): 14 s on 4 vCPUs (Intel Xeon)."]}}